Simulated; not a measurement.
{"formula": "ZrSe2", "space_group": "P-3m1", "property": "lattice thermal conductivity", "of": {"temperature_K": 600}, "method": {"name": "the phonons' Boltzmann equation with three-phonon, four-phonon and isotope scattering, and wave-like tunnelling between branches, on forces from r²SCAN+rVV10", "program": "The DFT code, phono3py 4.13 and FourPhonon 1.3, with our own scripts for the force constants", "known_error": "In our test of r²SCAN+rVV10 near 300 K on 14 crystals of layers or chains, and none of molecules, it was typically a factor of 1.4 from the measured value, and mostly too high."}, "notes": ["The conductivity is a mean over directions, for the perfect lattice as it is at 0 K, whether or not that survives to this temperature.", "The force constants were fitted to the forces in 96 randomly displaced supercells, with Born charges found by perturbation theory with r²SCAN.", "Across weak bonds the value is the least sure: in three layered crystals, other random supercells moved it by 11 to 24%, and the ratio of the best direction to the worst by up to 37%.", "The strongest bonds set the cubic forces' share, which says little of a loosely held atom.", "The carriers' medians are weighted by the heat that each mode carries, and that of the free path needn't be the product of the other two. These medians follow whichever modes still carry the heat, so more scattering can raise them.", "The carriers' speed along a direction is only its part that way, and the figures that name no direction are of the mean.", "Branches are counted from the lowest at each wavevector.", "The phonons' mesh has 5,733 wavevectors, and a listed mode's share of the heat is that of all its equivalent wavevectors together. The modes nearest Γ also stand for the longer waves that the mesh misses, so their shares, and those of the lowest frequencies, depend on the mesh.", "Tunnelling between branches is in the conductivity, and is left out of the shares of the heat and of the medians. Tunnelling isn't calculated again for any figure in grains, with one isotope or without four-phonon scattering.", "The grains' walls are taken to scatter every phonon.", "Wavevectors q are in the reciprocal axes of the conventional cell."], "caution": "Some of these results are doubtful; see the notes after them.", "structure": {"cell": {"a": 3.788, "c": 6.183}, "sites": [["Zr", "1a", 0, 0, 0], ["Se", "2d", "1/3", "2/3", 0.2537]], "relaxed_in": "r²SCAN+rVV10", "starting_structure": "a calculated one from the Materials Project"}, "values": {"conductivity_W_per_m_K": 3.8, "conductivity_by_axis_W_per_m_K": {"a": 5.2, "b": 5.2, "c": 1.1}, "isotopically_pure_conductivity_W_per_m_K": 3.9, "conductivity_in_100_nm_grains_W_per_m_K": 2.7, "lattice_thermal_diffusivity_mm2_per_s": 2.4, "isochoric_heat_capacity_MJ_per_m3_K": 1.6, "heat_carriers": {"median_free_path_nm": 25, "median_speed_km_per_s": 2.7, "median_lifetime_ps": 8.1, "percent_of_heat_capacity_that_carries_half_the_heat": 1.9}, "heat_carriers_along_the_best_direction": {"median_speed_km_per_s": 2.3, "median_lifetime_ps": 7.4, "percent_of_heat_capacity_that_carries_half_the_heat": 1.1}, "heat_carriers_along_the_worst_direction": {"median_speed_km_per_s": 1.6, "median_lifetime_ps": 21, "percent_of_heat_capacity_that_carries_half_the_heat": 0.21}, "frequency_below_which_heat_is_carried_cm-1": {"50%": 47, "90%": 126}, "percent_of_heat_by_frequency_cm-1": {"0 to 20": 13, "20 to 40": 30, "40 to 60": 19, "60 to 80": 11, "80 to 100": 8, "100 to 120": 7, "120 to 140": 4, "140 to 160": 1, "160 to 180": 2, "over 180": 4}, "percent_of_heat_by_branch": {"1": 18, "2": 30, "3": 43, "4": 2, "5": 0, "6": 1, "7 to 9": 6}, "modes_that_carry_the_most_heat": [{"branch": 3, "at": "q = (1/21, 0, 0)", "equivalent_wavevectors": 6, "frequency_cm-1": 23, "speed_km_per_s": 4.6, "lifetime_ps": 62, "percent_of_heat": 4.0}, {"branch": 3, "at": "q = (1/21, 0, 1/13)", "equivalent_wavevectors": 6, "frequency_cm-1": 23, "speed_km_per_s": 4.4, "lifetime_ps": 70, "percent_of_heat": 3.4}, {"branch": 2, "at": "q = (1/21, 0, 0)", "equivalent_wavevectors": 6, "frequency_cm-1": 14, "speed_km_per_s": 2.9, "lifetime_ps": 130, "percent_of_heat": 3.3}, {"branch": 2, "at": "q = (0, 1/21, 1/13)", "equivalent_wavevectors": 6, "frequency_cm-1": 14, "speed_km_per_s": 2.7, "lifetime_ps": 130, "percent_of_heat": 2.4}, {"branch": 3, "at": "q = (0, 1/21, 1/13)", "equivalent_wavevectors": 6, "frequency_cm-1": 24, "speed_km_per_s": 4.4, "lifetime_ps": 38, "percent_of_heat": 1.9}, {"branch": 3, "at": "q = (0, 0, 1/13)", "equivalent_wavevectors": 2, "frequency_cm-1": 11, "speed_km_per_s": 2.6, "lifetime_ps": 180, "percent_of_heat": 1.1}, {"branch": 2, "at": "q = (1/21, 0, 1/13)", "equivalent_wavevectors": 6, "frequency_cm-1": 16, "speed_km_per_s": 2.8, "lifetime_ps": 54, "percent_of_heat": 1.0}, {"branch": 3, "at": "q = (1/21, 1/21, 1/13)", "equivalent_wavevectors": 12, "frequency_cm-1": 39, "speed_km_per_s": 4.3, "lifetime_ps": 12, "percent_of_heat": 1.0}], "heat_capacity_weighted_anharmonic_linewidth_percent_of_frequency": 4.1, "cubic_forces_at_classical_thermal_displacements_percent_of_harmonic": 26, "four_phonon_percent_of_heat_carrying_phonons_scattering": 12, "tunnelling_percent_of_conductivity": 3}, "ground_state": {"method": "r²SCAN+rVV10", "program": "dft", "energy_above_hull_meV_per_atom": 0, "magnetic_order": "none"}, "notes_on_the_results": {"notes": ["The conductivity would be 15% higher without four-phonon scattering, and 6% lower in the relaxation-time approximation.", "Our own correction for the longest sound waves, which phono3py's mesh samples poorly, gives 7% of the conductivity.", "At 600 K its phonons are strongly damped. Heat then also shifts their frequencies, which is left out, and can change the value by a third or more.", "A separate calculation of its harmonic spectrum, by frozen waves, found no imaginary mode at its own wavevectors.", "The remaining notes are on the crystal's structure and ground state.", "At its size, the gap in r²SCAN+rVV10 is typically 20 to 40% too narrow, by our tests, and can be under half the real one."]}, "run_times": {"this_property": ["Drawing of randomly displaced supercells: 1 s on 4 vCPUs (AMD EPYC).", "r²SCAN+rVV10 single point, 54 runs: from 10 s (27 atoms, 10 k-points) to 59 s (30 atoms, 3×3×3 k-mesh) on 16 vCPUs, summing to 23 min.", "r²SCAN+rVV10 single point, 46 runs: from 22 s (18 atoms, 15 k-points) to 1.7 min (24 atoms, 12 k-points) on 4 vCPUs, summing to 29 min.", "r²SCAN DFPT permittivity and Born charges with their ground state (3 atoms, 320 k-points, 1,568-point k-mesh for the field's response in a reduced basis): 4.8 min on 4 vCPUs (Intel Xeon).", "phono3py and FourPhonon, phonon Boltzmann transport with three-phonon scattering and randomly sampled four-phonon processes, after a fit of force constants to given forces (3 atoms, 5,733 three-phonon q-points): 5.9 min on 16 vCPUs (AMD EPYC).", "Together these used 9.9 vCPU-hours."]}}